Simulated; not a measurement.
{"formula": "LaEuGa3O7", "space_group": "Cmm2", "property": "magnetic ground state among collinear orders", "method": {"name": "r²SCAN", "program": "dft", "known_error": "On compounds whose moments are Eu's in our tests, it told rightly whether a magnet has a net moment or is an antiferromagnet in 40 of 65, gave a net moment to 25 of the 51 antiferromagnets, and gave moments to all 6 that have no magnetic order. Its competing phases and elements may have used any of our builds. Put on one zero, their energies agreed within 0.13 meV per atom in nine of ten, but about one magnetic run in fifty ended in another state."}, "notes": ["The moments are spins alone, and a site's is that within a sphere whose radius is about 0.4 of its atom's shortest bond.", "The polarisation is averaged over about 0.1 eV.", "r²SCAN can make the volume of a compound of divalent Eu 5% too small.", "r²SCAN can choose the wrong magnetic order in a metal."], "caution": "Some of these results are doubtful; see the notes after them.", "structure": {"cell": {"a": 11.323, "b": 11.403, "c": 5.324}, "sites": [["La", "4e", 0, 0.1638, 0], ["Eu", "4d", 0.3387, 0, 0.017], ["Ga", "4c", 0.25, 0.25, 0.5053], ["Ga", "4d", 0.1447, 0, 0.4741], ["Ga", "4e", 0, 0.3568, 0.541], ["O", "2a", 0, 0, 0.3112], ["O", "2b", 0, 0.5, 0.6934], ["O", "4d", 0.133, 0, 0.813], ["O", "4e", 0, 0.3543, 0.2025], ["O", "8f", 0.1242, 0.2844, 0.7117], ["O", "8f", 0.2087, 0.1264, 0.302]], "relaxed_in": "r²SCAN", "starting_structure": "a guess, made by putting other elements into another crystal's structure, and relaxing or resizing it with learned potentials"}, "values": {"magnetic_order": "ferromagnetic", "kind_of_order_is_decided_in_this_method": false, "net_moment_μB_per_formula_unit": 6.95, "magnetisation_T": 0.47, "site_moments_μB": {"Eu": 6.71}, "spin_polarisation_at_fermi_level_percent": 89, "list_of_orders": [{"order": "parallel spins", "energy_meV_per_magnetic_atom": 0}, {"order": "spins opposed in none of the Eu–Eu pairs at 3.65 Å, none at 5.32 Å and half at 6.04 Å", "energy_meV_per_magnetic_atom": 0.8}, {"order": "spins opposed in none of the Eu–Eu pairs at 3.65 Å, all at 5.32 Å and all at 6.04 Å", "energy_meV_per_magnetic_atom": 1.4}, {"order": "spins opposed in none of the Eu–Eu pairs at 3.65 Å, none at 5.32 Å and all at 6.04 Å", "energy_meV_per_magnetic_atom": 1.4}, {"order": "spins opposed in all of the Eu–Eu pairs at 3.65 Å, all at 5.32 Å and none at 6.04 Å", "energy_meV_per_magnetic_atom": 3.4}]}, "ground_state": {"method": "r²SCAN", "program": "dft", "energy_above_hull_meV_per_atom": 16}, "notes_on_the_results": {"notes": ["By their coarse meshes of k-points, the list's energies can be several meV off.", "Going by its formulas, the lowest mixture of competing phases holds more trivalent Eu than the crystal does. r²SCAN binds that ion too weakly, and so puts the crystal too low against that mixture.", "The magnetic order is undecided, since the lowest states are too close to rank with confidence. One of them has opposed spins and no net moment, and the values are for another.", "This is the lowest state found from 12 collinear starts. The list's distances and energies, per Eu, are from rougher runs with fewer k-points, on the structure relaxed from parallel spins. With the full k-points, and relaxed only where that promised a gain, the best other state lies 0.2 meV per Eu higher. The list leaves out further states, from +1.7 up.", "r²SCAN puts europium's filled 4f states too high, which often closes a gap, and then makes its magnetic order and spin polarisation unreliable. In that functional the crystal's electrons nearly fill whole bands, so the real one may well be a semiconductor."]}}